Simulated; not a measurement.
{"formula": "Hf3Zr3MnSb2", "space_group": "P-62m", "property": "Mössbauer parameters", "of": {"nucleus": "121Sb"}, "method": {"name": "r²SCAN", "program": "dft", "known_error": "In our tests its isomer shifts missed 16 measured ones by 0.5 mm/s on average, and its quadrupole couplings missed 83 measured ones of various elements, three of them Sb's, by 10% in the median."}, "notes": ["The parameters are for atoms at rest. Velocities are for the γ ray of 37.13 keV. The coupling is eQVzz, for the ground level's tabulated quadrupole moment Q of −543 mb (Stone, IAEA, INDC(NDS)-0833, 2021).", "The hyperfine field rests on the calculated magnetic order, leaves out its orbital and dipolar parts, and isn't given as a value. At Sb in Pd₂MnSb it was 15% too large (Phys. Rev. C 13, OSTI 7362589).", "The isomer shift is against InSb, from the density at the nucleus by a straight line that is fitted to the measured shifts of 16 sites. In our tests that line put InSb itself at +0.47 mm/s, and not at zero. How well it ranks similar crystals hasn't been tested.", "Spin–orbit coupling is left out, which can move the gradients at and beside Hf and Sb. In our tests it moved some heavy elements' by next to nothing, and Bi's in Bi₂Se₃ by over half.", "The gradients are those of the magnetic state, whose order, uneven filling of the orbitals or slight distortion can give a site a gradient or an asymmetry that the structure's symmetry forbids.", "The remaining notes are on the crystal's structure and ground state.", "r²SCAN can give a metal moments that are too large, or that the real one lacks, and can choose the wrong order."], "structure": {"cell": {"a": 7.686, "c": 3.763}, "sites": [["Hf", "3f", 0.2396, 0, 0], ["Zr", "3g", 0.5997, 0, 0.5], ["Mn", "1b", 0, 0, 0.5], ["Sb", "2c", "1/3", "2/3", 0]], "relaxed_in": "r²SCAN", "starting_structure": "a calculated one from the Open Quantum Materials Database"}, "values": {"sites": {"Sb": {"isomer_shift_mm_per_s": 2.25, "quadrupole_coupling_mm_per_s": -0.22, "Vzz_1e21_V_per_m2": 0.49, "asymmetry": 0.2, "Vzz_axis": "along c", "contact_hyperfine_field_T": null}}}, "ground_state": {"method": "r²SCAN", "program": "dft", "energy_above_hull_meV_per_atom": 0, "magnetic_order": "antiferromagnetic"}, "notes_on_the_results": {"notes": ["At Sb the calculation gives a contact hyperfine field of size 2.5 T.", "By Löwdin's projections, Sb's valence shell holds 1.46 s and 3.77 p electrons, of which the p orbital along the axis of Vzz holds 1.24 electrons, and the two across it 1.27 each on average. These counts move charge from anions to cations, so they compare only between sites with like neighbours, and to about 0.03 electron. In our tests an imbalance of under 0.2 electron followed the gradient poorly. In a few test crystals an s electron was worth about −19 mm/s of shift, and a p electron +1."]}, "run_times": {"this_property": ["r²SCAN single point with electric field gradients, 2 runs (18 atoms, spin-polarised): 2.1 min (240 k-points) and 3.4 min (504 k-points) on 16 vCPUs (AMD EPYC).", "r²SCAN single point (18 atoms, 312 k-points, spin-polarised): 3.3 min on 16 vCPUs (AMD EPYC).", "Together these used 2.3 vCPU-hours."]}}